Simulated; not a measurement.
{"title": "2 Sb (top layer) → Sb₂(g) + a dimer vacancy, at the two atoms of one dimer (bare Sb and bare Sb) on Si(001)-2×1, strained by −3.0% in its plane", "sort": "desorption of a group V dimer", "process": "epitaxy on Si from the vapour, or its doping, pretreatment or contamination", "equation": "2 Sb (top layer) → Sb₂(g) + a dimer vacancy", "surface": "Si(001)-2×1, strained by −3.0% in its plane: rows of dimers, eight to a cell. It is clean. The site is the two atoms of one dimer (Sb and Sb), which are bare.", "series": [{"series": "desorption of a group V dimer, as the strain changes (reaction: 2 Sb (top layer) → Sb₂(g) + a dimer vacancy; crystal: Si; face: (001)-2×1; cover of the other sites: none; at the two atoms of one dimer (bare Sb and bare Sb))", "what_changes": "the strain", "here": "strained by −3.0% in its plane"}, {"series": "desorption of a group V dimer, as the top layers change (reaction: 2 Sb (top layer) → Sb₂(g) + a dimer vacancy; crystal: Si; face: (001)-2×1; cover of the other sites: none; strain: strained by −3.0% in its plane; at the two atoms of one dimer (bare Sb and bare Sb))", "what_changes": "the top layers", "here": "the crystal's own"}, {"series": "desorption of a group V dimer, as the reaction changes (crystal: Si; face: (001)-2×1; cover of the other sites: none; site: the two atoms of one dimer; strain: strained by −3.0% in its plane)", "what_changes": "the reaction", "here": "2 Sb (top layer) → Sb₂(g) + a dimer vacancy, at the two atoms of one dimer (bare Sb and bare Sb)"}], "method": {"slab": "The slab has 7 atomic layers, and was built, before its strain, at the bulk's r²SCAN+rVV10 lattice constants. Its lowest two layers are held, as is the underside's ending of H. The top's reconstruction and cover were chosen, and weren't tested against others. For this record DFT relaxed all but the 64 held atoms of the slab's 144 (Si₁₁₀Sb₂H₃₂), in a periodic cell of 14.91 by 14.91 Å at 90° (2.22 nm²) that is 25 Å high.", "dft": "Plane-wave PAW DFT in our DFT code, with a cutoff of 510 eV (around which the plane waves fade out), the single k-point (0.25, 0.25), Gaussian smearing of 0.02 eV and a dipole correction. Each gas is one molecule in a box, at the same cutoff. Structures were converged on r²SCAN+rVV10's own forces, to 0.03 eV/Å unless a doubt says otherwise, by our optimiser, in which a learned potential only chooses the next point. Each energy is then a single point with a search for lower electronic states, magnetic ones included. The values in HSE06-D3(BJ), rev-vdW-DF2 and RPBE are such single points on r²SCAN+rVV10's structures, and not those methods' own minima or saddles. RPBE has no dispersion term, so can put a state that dispersion binds, as it does a large adsorbed molecule, far too high.", "search": "Paths were searched with the potential PET-MAD (PET-MAD-S 1.6, learned from r²SCAN without spin), with D3(BJ) added. From 1 choice of reacting atoms it relaxed 240 poses with the bonds half made, tried to climb from 3 of them to saddles, and drove the bonds from 78 other starts, and found 1 path. One of the lowest paths was then tried in DFT. A path, or another reaction altogether, may exist.", "zero_point_terms": "They are harmonic, from the vibrations of 16 atoms at and around the reacting bonds, with all the others held. Each is for r²SCAN+rVV10's own states, and needn't suit a method whose value is between others."}, "known_errors": ["This sort of step hasn't been checked against measurements. Where 17 of our saddles' energies from the gas were set against experiments, mostly for small molecules on silicon and metals, r²SCAN+rVV10 was off by 0.38 eV on average (70% of their mean size), and too low in 16. On the same structures the error was 0.30 eV (55%) in rev-vdW-DF2, 0.28 eV (51%) in RPBE.", "In 94 random steps of this kind, a second search with two to four times the tries found a path more than 0.1 eV lower, or one with no barrier, in 6, where barriers averaged 1.0 eV. Six slower ones hadn't ended, and neither search can find a mechanism that wasn't among its routes.", "On our structures, mostly of non-metals, VASP's single points repeated 133 of r²SCAN+rVV10's barriers to 0.008 eV on average (1% of their mean size), and 159 reaction energies to 0.012 eV (1%). A finer k-mesh moved such values by under 0.01 eV on average (under 1%), and by 0.17 eV at most.", "Energies are electronic ones, extrapolated to no smearing, with no zero-point, thermal or entropy terms and no spin–orbit coupling. They hold for this slab and coverage, and the slab's size wasn't varied for this case."], "doubts": ["Some of these results are doubtful; see the notes after them."], "reacting_bonds": {"where_the_product's_search_began": "the two atoms leave together", "bonds_to_break": ["Sb11–Si23", "Sb11–Si27", "Sb12–Si28", "Sb12–Si24"]}, "outcome": "No path for this step was found, so the barrier is unknown. One search ended thus: “What was to leave only moved into another bond.” The product is the lowest that a separate search with the potential found, relaxed by DFT.", "values": [{"quantity": "barrier", "definition": "No path was found.", "eV": null}, {"quantity": "reaction energy", "definition": "The energy of the products apart less that of the surface before the step. It's negative where the step releases energy. The surface after is the lowest of 3 relaxed forms.", "eV": {"r²SCAN+rVV10": 4.78, "HSE06-D3(BJ)": 5.67, "rev-vdW-DF2": 4.55}, "zero_point_term_to_add_eV": {"r²SCAN+rVV10": -0.09}}], "notes": ["HSE06-D3(BJ)'s values are less sure, since the program warned of the surface before the step and the surface after the step (dispersion reference change).", "rev-vdW-DF2's values are less sure, since the program warned of the surface after the step (unconfirmed state)."], "states": {"about": "All of these are r²SCAN+rVV10's, unless a key names another method. An atom's number is its place in the cell, and a bonded neighbour is any atom within about 1.3 times the sum of the covalent radii, which at a saddle can be a mere contact. Energies count from the surface before the step, with any arriving gas far away. Bader's charges are left out where their basins were doubtful, and on a slab with covalent bonds between like atoms, where their signs can mislead. Löwdin's are on another scale, and are too positive by the electrons that their orbitals miss, as their mean shows. Atoms' moments are Hirshfeld's. A slab's gap and edges are those of the whole thin slab at its k-points, surface states and underside included, so they aren't the material's own. Those points omit Γ, so they can overstate even the slab's gap, and serve only to compare states. Where a molecule has no bound empty level, its LUMO is a state of its box. The dipole is the whole cell's, and is positive where its positive end is on top.", "in_order": [{"state": "the surface before the step", "is": "a minimum", "energy_eV": 0.0, "lengths_Å": {"Sb11–Si23": 2.58, "Sb11–Si27": 2.58, "Sb12–Si28": 2.58, "Sb12–Si24": 2.58}, "bonded_neighbours_Å": {"Sb11": "Si23 2.58, Si27 2.58, Sb12 2.93", "Sb12": "Si28 2.58, Si24 2.58, Sb11 2.93", "Si23": "Si39 2.32, Si38 2.35, Si7 2.36, Sb11 2.58", "Si24": "Si8 2.31, Si39 2.33, Si40 2.34, Sb12 2.58", "Si27": "Si43 2.32, Si42 2.35, Si15 2.36, Sb11 2.58", "Si28": "Si16 2.31, Si43 2.33, Si44 2.34, Sb12 2.58"}, "loewdin_charges_e": {"Sb11": 0.13, "Sb12": 0.13, "Si23": 0.04, "Si24": 0.0, "Si27": 0.04, "Si28": 0.0, "mean of all atoms": 0.04}, "gap_eV": {"r²SCAN+rVV10": 0.89, "HSE06-D3(BJ)": 1.31}, "band_edges_from_the_vacuum_eV": {"r²SCAN+rVV10": {"highest_filled": -5.39, "lowest_empty": -4.51}, "HSE06-D3(BJ)": {"highest_filled": -5.6, "lowest_empty": -4.29}}, "dipole_e_Å": -0.23}, {"state": "the surface after the step", "is": "a minimum", "bonded_neighbours_Å": {"Si23": "Si39 2.35, Si38 2.35, Si7 2.40, Si27 2.59", "Si24": "Si40 2.35, Si39 2.35, Si8 2.40, Si28 2.60", "Si27": "Si43 2.35, Si42 2.35, Si15 2.40, Si23 2.59", "Si28": "Si43 2.35, Si44 2.35, Si16 2.40, Si24 2.60"}, "loewdin_charges_e": {"Si23": 0.05, "Si24": 0.04, "Si27": 0.04, "Si28": 0.04, "mean of all atoms": 0.04}, "moments_muB": {"cell": 0.0, "Si4": 0.43, "Si3": -0.43, "Si15": 0.4, "Si16": -0.39}, "gap_eV": {"r²SCAN+rVV10": 0.71, "HSE06-D3(BJ)": 1.02}, "band_edges_from_the_vacuum_eV": {"r²SCAN+rVV10": {"highest_filled": -5.12, "lowest_empty": -4.4}, "HSE06-D3(BJ)": {"highest_filled": -5.25, "lowest_empty": -4.23}}, "dipole_e_Å": -0.1, "other_bonds_since_the_reactants": "Si23–Si27 and Si24–Si28 formed"}, {"state": "the leaving gas", "is": "a molecule of Sb₂", "bonded_neighbours_Å": {"Sb11": "Sb12 2.48", "Sb12": "Sb11 2.48"}, "loewdin_charges_e": {"Sb11": 0.05, "Sb12": 0.05, "mean of all atoms": 0.05}, "homo_lumo_gap_eV": {"r²SCAN+rVV10": 2.58, "HSE06-D3(BJ)": 3.0}}]}, "structures": {"about": "Positions in Å of the reacting groups and the atoms that hold them, with the vacuum along +z. The slab is periodic in its plane, so two bonded atoms may be printed a cell apart. The minima and saddles are r²SCAN+rVV10's.", "the surface before the step": "Si7 7.95 3.73 15.47; Si8 10.14 3.68 14.71; Sb11 7.78 7.46 15.64; Sb12 10.71 7.46 15.70; Si15 7.95 11.19 15.47; Si16 10.14 11.24 14.72; Si23 7.56 5.51 13.97; Si24 11.08 5.63 13.91; Si27 7.56 9.41 13.97; Si28 11.08 9.29 13.91; Si38 5.60 5.59 12.68; Si39 9.28 5.64 12.42; Si40 13.06 5.58 12.66; Si42 5.60 9.33 12.68; Si43 9.28 9.28 12.42; Si44 13.06 9.33 12.66", "the surface after the step": "Si7 8.18 4.15 14.98; Si8 10.45 4.15 14.97; Si15 8.17 10.76 14.99; Si16 10.45 10.77 14.98; Si23 7.52 6.16 13.86; Si24 11.12 6.16 13.86; Si27 7.52 8.75 13.86; Si28 11.12 8.76 13.86; Si38 5.58 5.65 12.63; Si39 9.32 5.75 12.41; Si40 13.06 5.65 12.64; Si42 5.58 9.26 12.63; Si43 9.32 9.16 12.41; Si44 13.06 9.27 12.64"}, "notes_on_the_results": {"doubts": ["The relaxation of the surface after the step ran out of steps, with a largest force of 0.06 eV/Å.", "The program warned of the electronic state or energy of the surface after the step (changed order)."]}, "run_times": ["relaxations with the learned potential PET-MAD and D3(BJ) (144 atoms): 50 s on 8 vCPUs (AMD EPYC).", "r²SCAN+rVV10 relaxation in our DFT code, with the learned potential PET-MAD choosing the steps, 10 runs (142 to 144 atoms): 61 to 9,763 s each on 16 vCPUs (AMD EPYC, Intel Xeon, Intel Xeon 6975P-C).", "r²SCAN+rVV10 single point in our DFT code, with a search for lower electronic states, 10 runs (142 to 144 atoms): 145 to 1,033 s each on 16 vCPUs (AMD EPYC, AMD EPYC 9755, Intel Xeon).", "search for the step's paths with the learned potential PET-MAD and D3(BJ), 2 runs (144 atoms): 5,895 to 14,657 s each on 16 vCPUs (AMD EPYC).", "search for the lowest product with the learned potential PET-MAD and D3(BJ) (144 atoms): 243 s on 16 vCPUs (AMD EPYC).", "r²SCAN+rVV10 relaxation of a molecule in our DFT code, with the learned potential PET-MAD choosing the steps (2 atoms): 19 s on 8 vCPUs (Intel Xeon).", "r²SCAN+rVV10 single point of a molecule in our DFT code, with a search for lower electronic states (2 atoms): 68 s on 8 vCPUs (Intel Xeon).", "rev-vdW-DF2 single point of a molecule in our DFT code, with a search for lower electronic states (2 atoms): 23 s on 8 vCPUs (Intel Xeon).", "RPBE single point of a molecule in our DFT code, with a search for lower electronic states (2 atoms): 13 s on 8 vCPUs (Intel Xeon).", "HSE06-D3(BJ) single point of a molecule in our DFT code, with a search for lower electronic states (2 atoms): 27 s on 8 vCPUs (Intel Xeon).", "rev-vdW-DF2 single point in our DFT code, with a search for lower electronic states, 4 runs (142 to 144 atoms): 52 to 368 s each on 16 vCPUs (AMD EPYC, Intel Xeon).", "RPBE single point in our DFT code, with a search for lower electronic states, 4 runs (142 to 144 atoms): 60 to 224 s each on 16 vCPUs (AMD EPYC, Intel Xeon).", "HSE06-D3(BJ) single point in our DFT code, with a search for lower electronic states, 2 runs (142 to 144 atoms): 24 s each on one H200.", "r²SCAN+rVV10 force constants by finite differences in our DFT code, 4 runs (142 to 144 atoms): 826 to 7,484 s each on 16 vCPUs (AMD EPYC, Intel Xeon).", "r²SCAN+rVV10 force constants by finite differences in our DFT code (2 atoms): 42 s on 8 vCPUs (Intel Xeon).", "r²SCAN+rVV10 search for saddles and their ends in our DFT code, with the learned potential PET-MAD choosing the steps (144 atoms): 14,303 s on 16 vCPUs (AMD EPYC).", "HSE06-D3(BJ) single point in our DFT code, with a search for lower electronic states, 2 runs (142 to 144 atoms): 441 to 780 s each on 16 vCPUs (AMD EPYC, Intel Xeon)."]}